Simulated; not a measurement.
{"formula": "RhIn0.233Ga0.767", "space_group": "Pm-3m", "property": "random alloy", "of": {"alloy": "RhIn1-xGax", "x": 0.767}, "method": {"name": "r²SCAN on a special quasirandom cell of 60 atoms, at 0 K and without the entropy of mixing", "program": "The DFT code, and icet 4.0 for the arrangement", "known_error": "We have no test on such alloys, and in our tests on eight alloys of two metals, the mixing energy missed the measured or fitted one by 17 meV per atom on average, and by 48 in Cu–Au."}, "notes": ["Neither end member was found to have moments, and the cell was calculated without spin.", "The distances are means over each shared site's 8 nearest atoms.", "Our list of phases has no other structure of this formula, so none was compared."], "values": {"mixing_energy_meV_per_atom": 32.3, "interaction_parameter_eV_per_shared_site": 0.361, "formation_energy_eV_per_atom": -0.646, "density_g_per_cm3": 10.67, "volume_Å3_per_atom": 14.25, "volume_above_vegards_law_percent": 0.5, "mean_nearest_neighbour_distances_Å": {"Rh–In": 2.71, "Rh–Ga": 2.63}}, "structure": {"cell": {"a": 3.055}, "sites": [["Rh", "1a", 0, 0, 0], [{"In": 0.233, "Ga": 0.767}, "1b", 0.5, 0.5, 0.5]], "relaxed_in": "r²SCAN", "starting_structure": "one between the relaxed RhIn and RhGa, both begun in the structure of RhIn, which is a measured one from the Crystallography Open Database"}, "ground_state": {"method": "r²SCAN", "program": "dft", "energy_above_hull_meV_per_atom": 40}, "notes_on_the_results": {"notes": ["Among measured and predicted phases the hull is of Rh5InGa4 (P4/mmm) and RhIn (Pm-3m), and lies 8 meV per atom below the end members in this structure, from which the mixing energy is taken.", "The mixing energy takes the end members on their usual meshes, and would be 31.8 meV per atom with them on the cell's own k-points. In our tests on small cells of metals, the k-points left errors of up to 4 meV per atom in the mixing energy.", "The structure is the supercell's average, in RhIn's symmetry, and the atoms lie up to 0.17 Å from its sites. A learned potential took the relaxation's first steps, and DFT finished it.", "The formation energy is relative to fcc Rh, α-Ga and tetragonal In."]}, "run_times": {"this_property": ["r²SCAN single point, 10 runs (2 atoms): from 2 s (256 k-points, spin-polarised) to 35 s (3,600 k-points) on 4 vCPUs, summing to 96 s.", "r²SCAN single point (60 atoms, 120 k-points): 15 min on 16 vCPUs (AMD EPYC).", "r²SCAN relaxation, 5 runs (2 atoms): from 6 s (8,788 k-points, 3 steps) to 33 s (2,916 k-points, spin-polarised, 4 steps) on 4 vCPUs, summing to 83 s.", "r²SCAN relaxation (60 atoms, 60 k-points, 5 steps): 26 min on 16 vCPUs (AMD EPYC).", "r²SCAN single point with band energies, 2 runs (2 atoms): 2 s (1,458 k-points, bands at 288 k-points) and 3 s (1,372 k-points, bands at 231 k-points) on 4 vCPUs (AMD EPYC).", "The learned potential PET-MAD, first guess at the structure, which DFT may not use (2 atoms): 9 s on 4 vCPUs (AMD EPYC).", "The learned potential PET-MAD, relaxations of the shaken end members, with the choice of their supercell (60 atoms): 34 s on 4 vCPUs (AMD EPYC).", "icet and the learned potential PET-MAD, search for a special quasirandom structure, and its relaxation to start DFT from (60 atoms): 31 s on 4 vCPUs (Intel Xeon).", "Together these used 11 vCPU-hours.", "Its runs, timed or not, include those on its pure end members."]}}